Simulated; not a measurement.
{"formula": "Bi", "space_group": "R-3m", "property": "sound speeds, the Debye temperature, and rough estimates of the thermal conductivity", "method": {"name": "Christoffel's equation for sound, starting from the crystal as relaxed in LAK", "program": "VASP 6.6.1", "run_in": "LAK", "by_quantity": ["Debye temperature, longitudinal speed of sound, transverse speed of sound: LAK, from the elastic constants"], "in_general": "The elastic constants, from strained cells in the ground state's own method, give the speeds and the Debye temperature. Cahill's model gives the conductivity of a glass, and Slack's formula a rough one for the crystal, with no scattering calculated and the anharmonicity guessed from Poisson's ratio. In our test on 51 measured crystals, with r²SCAN's elastic constants, Slack's was typically off by a factor of 2.6, either way. The ground state's own program gives the stresses. Our own scripts fit the elastic constants to them, and apply the published formulas.", "caveats": ["LAK has no long-range dispersion forces, so any speed that rests on contacts between neutral layers, chains or molecules is unsure."]}, "notes": ["LAK has no long-range dispersion forces, so any speed that rests on contacts between neutral layers, chains or molecules is unsure."], "structure": {"cell": {"a": 4.62, "c": 13.785}, "sites": [["Bi", "6c", 0, 0, 0.2259]], "relaxed_in": "LAK", "starting_structure": "a measured one from the Crystallography Open Database"}, "values": {"longitudinal_sound_speed_of_a_polycrystal_in_km/s": 1.96, "shear_sound_speed_of_a_polycrystal_in_km/s": 1.03, "Debye_mean_of_the_sound_speeds_in_km/s": 1.05, "highest_sound_speed_in_any_direction_in_km/s": 2.56, "lowest_sound_speed_in_any_direction_in_km/s": 0.7, "acoustic_impedance_of_a_polycrystal_in_MRayl": 16.0, "Debye_temperature_from_the_elastic_constants_in_K": 90, "least_lattice_thermal_conductivity_at_300_K_by_Cahill's_model_in_W/(m_K)": 0.18, "lattice_thermal_conductivity_at_300_K_by_Slack's_formula_in_W/(m_K)": null}, "notes_on_the_results": {"notes": ["Sound, from the elastic constants by VASP's LAK: in a polycrystal 1.96 km/s lengthwise and 1.03 in shear, from a bulk modulus of 20.0 GPa, a shear modulus of 8.6 GPa and a density of 8.17 g/cm³. Its acoustic impedance is 16.0 MRayl.", "The three waves' speeds in km/s are 2.54, 1.50 and 0.70 along a; 1.46, 0.77 and 0.77 along c. Over all directions they range from 0.70 to 2.56.", "Debye temperature: 90 K, from a mean speed of 1.05 km/s, which is over the single crystal's directions and weights the slowest waves most.", "Cahill's model gives 0.18 W/(m K) at 300 K for the conductivity that its lattice would have as a glass, which is roughly the least that it could have.", "In LAK it is a metal, whose electrons carry and scatter heat, so Slack's estimate is left out."]}, "run_times": {"this_calculation": ["The learned potential PET-OMat, finite-difference Hessian to precondition DFT's relaxation, 4 runs (2 atoms): 9 to 10 s each on 4 vCPUs (AMD EPYC), summing to 38 s.", "VASP, LAK relaxation in a fixed cell for the elastic constants, 4 runs (2 atoms, 18×18×18 k-mesh): from 12 min (3 steps) to 18 min (4 steps) on 32 vCPUs, summing to 58 min.", "Together these used 31 vCPU-hours."]}}